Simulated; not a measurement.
{"series": "Core levels after adsorption of SiMeCl3 on hydroxylated amorphous oxides", "what_changes": "the oxide", "about": "These values are gathered from the members' own records, and the series may have further members that aren't given here. A pair of members is compared in the methods that have both. The methods disagree on it if two put it in opposite orders, each by more than any stated margin, and it's otherwise too close to tell if one is within that margin. Signs are counted likewise. A percentage is null where the mean size is within the margin. Agreement between methods doesn't show that they're right.", "quantities": [{"quantity": "Si 2p3/2 binding energy from the clean face's vacuum level, in eV", "methods_and_checks": ["Plane-wave PAW DFT in VASP 6.6.1, as the difference of total energies with and without a core hole, corrected on a surface for the hole's periodic images. Each functional takes the same structure, which r²SCAN+rVV10 in our DFT code relaxed, mostly from a learned potential's proposal. Each element's binding energies are tied to one measured line, so the functionals' agreement on their size shows little, and it's their changes between members that test them. The runs have a frozen core, and on our test molecules r²SCAN's 2p shifts of Al, Si, P and S were on average 6 to 7% larger than all-electron PySCF's, by up to 0.6 eV, and some metals' were off by as large a share or more. A small shift whose initial- and final-state parts nearly cancel can be off by a larger one. A member with unlike atoms of an element gives the sort that its note names. Unless the quantity names an element, that atom can be of another element from one member to the next, as the one that binds comes first. Outside metals each face has its own zero, its vacuum level, so a change of binding energy between faces includes that of their potentials, and spectra wouldn't show it as it stands. Members can differ in their site and coverage, and their own records have the known errors."], "members": [{"member": "amorphous Al₂O₃ with 7.2 OH per nm²", "note": "2p3/2 of Si in SiMeCl3, bonded to C and 3 Cl, and to O of the surface; its sort is unchecked against measurements", "r²SCAN": 107.81, "HSE06": 107.9, "PBEsol": 107.59}, {"member": "amorphous HfO₂ with 6.7 OH per nm²", "note": "2p3/2 of Si in SiMeCl3, bonded to C and 3 Cl, and to O of the surface; its sort is unchecked against measurements", "r²SCAN": 107.19, "HSE06": 107.31, "PBEsol": 107.0}], "agreement": {"margin": 0.1, "all methods": {"on_each_member's_sign": {"agree": 2, "disagree": 0}, "on_each_pair's_order": {"agree": 1, "disagree": 0}}, "HSE06 against r²SCAN": {"on_each_member's_sign": {"agree": 2, "disagree": 0}, "on_each_pair's_order": {"agree": 1, "disagree": 0}, "mean_difference": 0.105, "mean_absolute_difference_as_percent_of_the_mean_size": 0.1, "mean_absolute_difference_in_changes_between_members_as_percent_of_their_mean_size": 4.8}, "PBEsol against r²SCAN": {"on_each_member's_sign": {"agree": 2, "disagree": 0}, "on_each_pair's_order": {"agree": 1, "disagree": 0}, "mean_difference": -0.205, "mean_absolute_difference_as_percent_of_the_mean_size": 0.2, "mean_absolute_difference_in_changes_between_members_as_percent_of_their_mean_size": 4.8}}}, {"quantity": "shift from free SiMeCl3's Si bonded to C and 3 Cl, in eV", "methods_and_checks": ["Plane-wave PAW DFT in VASP 6.6.1, as the difference of total energies with and without a core hole, corrected on a surface for the hole's periodic images. Each functional takes the same structure, which r²SCAN+rVV10 in our DFT code relaxed, mostly from a learned potential's proposal. Each element's binding energies are tied to one measured line, so the functionals' agreement on their size shows little, and it's their changes between members that test them. The runs have a frozen core, and on our test molecules r²SCAN's 2p shifts of Al, Si, P and S were on average 6 to 7% larger than all-electron PySCF's, by up to 0.6 eV, and some metals' were off by as large a share or more. A small shift whose initial- and final-state parts nearly cancel can be off by a larger one. A member with unlike atoms of an element gives the sort that its note names. Unless the quantity names an element, that atom can be of another element from one member to the next, as the one that binds comes first. Outside metals each face has its own zero, its vacuum level, so a change of binding energy between faces includes that of their potentials, and spectra wouldn't show it as it stands. Members can differ in their site and coverage, and their own records have the known errors."], "members": [{"member": "amorphous Al₂O₃ with 7.2 OH per nm²", "note": "2p3/2 of Si in SiMeCl3, bonded to C and 3 Cl, and to O of the surface; counted from free SiMeCl3's Si bonded to C and 3 Cl; its sort is unchecked against measurements", "r²SCAN": -1.34, "HSE06": -1.32, "PBEsol": -1.42}, {"member": "amorphous HfO₂ with 6.7 OH per nm²", "note": "2p3/2 of Si in SiMeCl3, bonded to C and 3 Cl, and to O of the surface; counted from free SiMeCl3's Si bonded to C and 3 Cl; its sort is unchecked against measurements", "r²SCAN": -1.96, "HSE06": -1.91, "PBEsol": -2.01}], "agreement": {"margin": 0.1, "all methods": {"on_each_member's_sign": {"agree": 2, "disagree": 0}, "on_each_pair's_order": {"agree": 1, "disagree": 0}}, "HSE06 against r²SCAN": {"on_each_member's_sign": {"agree": 2, "disagree": 0}, "on_each_pair's_order": {"agree": 1, "disagree": 0}, "mean_difference": 0.035, "mean_absolute_difference_as_percent_of_the_mean_size": 2.1, "mean_absolute_difference_in_changes_between_members_as_percent_of_their_mean_size": 4.8}, "PBEsol against r²SCAN": {"on_each_member's_sign": {"agree": 2, "disagree": 0}, "on_each_pair's_order": {"agree": 1, "disagree": 0}, "mean_difference": -0.065, "mean_absolute_difference_as_percent_of_the_mean_size": 3.9, "mean_absolute_difference_in_changes_between_members_as_percent_of_their_mean_size": 4.8}}}, {"quantity": "Cl 2p3/2 binding energy from the clean face's vacuum level, in eV", "methods_and_checks": ["Plane-wave PAW DFT in VASP 6.6.1, as the difference of total energies with and without a core hole, corrected on a surface for the hole's periodic images. Each functional takes the same structure, which r²SCAN+rVV10 in our DFT code relaxed, mostly from a learned potential's proposal. Each element's binding energies are tied to one measured line, so the functionals' agreement on their size shows little, and it's their changes between members that test them. The runs have a frozen core, and on our test molecules r²SCAN's 2p shifts of Al, Si, P and S were on average 6 to 7% larger than all-electron PySCF's, by up to 0.6 eV, and some metals' were off by as large a share or more. A small shift whose initial- and final-state parts nearly cancel can be off by a larger one. A member with unlike atoms of an element gives the sort that its note names. Unless the quantity names an element, that atom can be of another element from one member to the next, as the one that binds comes first. Outside metals each face has its own zero, its vacuum level, so a change of binding energy between faces includes that of their potentials, and spectra wouldn't show it as it stands. Members can differ in their site and coverage, and their own records have the known errors."], "members": [{"member": "amorphous Al₂O₃ with 7.2 OH per nm²", "note": "2p3/2 of Cl in SiMeCl3, bonded to Si; the mean of 2 at 203.15 and 1 at 204.55 in r²SCAN; its sort is unchecked against measurements", "r²SCAN": 203.62, "HSE06": 203.59, "PBEsol": 203.59}, {"member": "amorphous HfO₂ with 6.7 OH per nm²", "note": "2p3/2 of Cl in SiMeCl3, bonded to Si, and to Hf of the surface; its sort is unchecked against measurements", "r²SCAN": 203.38, "HSE06": 203.39, "PBEsol": 203.4}], "agreement": {"margin": 0.1, "all methods": {"on_each_member's_sign": {"agree": 2, "disagree": 0}, "on_each_pair's_order": {"agree": 1, "disagree": 0}}, "HSE06 against r²SCAN": {"on_each_member's_sign": {"agree": 2, "disagree": 0}, "on_each_pair's_order": {"agree": 1, "disagree": 0}, "mean_difference": -0.01, "mean_absolute_difference_as_percent_of_the_mean_size": 0.0, "mean_absolute_difference_in_changes_between_members_as_percent_of_their_mean_size": 16.7}, "PBEsol against r²SCAN": {"on_each_member's_sign": {"agree": 2, "disagree": 0}, "on_each_pair's_order": {"agree": 1, "disagree": 0}, "mean_difference": -0.005, "mean_absolute_difference_as_percent_of_the_mean_size": 0.0, "mean_absolute_difference_in_changes_between_members_as_percent_of_their_mean_size": 20.8}}}, {"quantity": "shift from free SiMeCl3's Cl bonded to Si, in eV", "methods_and_checks": ["Plane-wave PAW DFT in VASP 6.6.1, as the difference of total energies with and without a core hole, corrected on a surface for the hole's periodic images. Each functional takes the same structure, which r²SCAN+rVV10 in our DFT code relaxed, mostly from a learned potential's proposal. Each element's binding energies are tied to one measured line, so the functionals' agreement on their size shows little, and it's their changes between members that test them. The runs have a frozen core, and on our test molecules r²SCAN's 2p shifts of Al, Si, P and S were on average 6 to 7% larger than all-electron PySCF's, by up to 0.6 eV, and some metals' were off by as large a share or more. A small shift whose initial- and final-state parts nearly cancel can be off by a larger one. A member with unlike atoms of an element gives the sort that its note names. Unless the quantity names an element, that atom can be of another element from one member to the next, as the one that binds comes first. Outside metals each face has its own zero, its vacuum level, so a change of binding energy between faces includes that of their potentials, and spectra wouldn't show it as it stands. Members can differ in their site and coverage, and their own records have the known errors."], "members": [{"member": "amorphous Al₂O₃ with 7.2 OH per nm²", "note": "2p3/2 of Cl in SiMeCl3, bonded to Si; the mean of 2 at -3.13 and 1 at -1.73 in r²SCAN; counted from free SiMeCl3's Cl bonded to Si; its sort is unchecked against measurements", "r²SCAN": -2.66, "HSE06": -2.69, "PBEsol": -2.67}, {"member": "amorphous HfO₂ with 6.7 OH per nm²", "note": "2p3/2 of Cl in SiMeCl3, bonded to Si, and to Hf of the surface; counted from free SiMeCl3's Cl bonded to Si; its sort is unchecked against measurements", "r²SCAN": -2.9, "HSE06": -2.89, "PBEsol": -2.86}], "agreement": {"margin": 0.1, "all methods": {"on_each_member's_sign": {"agree": 2, "disagree": 0}, "on_each_pair's_order": {"agree": 1, "disagree": 0}}, "HSE06 against r²SCAN": {"on_each_member's_sign": {"agree": 2, "disagree": 0}, "on_each_pair's_order": {"agree": 1, "disagree": 0}, "mean_difference": -0.01, "mean_absolute_difference_as_percent_of_the_mean_size": 0.7, "mean_absolute_difference_in_changes_between_members_as_percent_of_their_mean_size": 16.7}, "PBEsol against r²SCAN": {"on_each_member's_sign": {"agree": 2, "disagree": 0}, "on_each_pair's_order": {"agree": 1, "disagree": 0}, "mean_difference": 0.015, "mean_absolute_difference_as_percent_of_the_mean_size": 0.9, "mean_absolute_difference_in_changes_between_members_as_percent_of_their_mean_size": 20.8}}}, {"quantity": "C 1s binding energy from the clean face's vacuum level, in eV", "methods_and_checks": ["Plane-wave PAW DFT in VASP 6.6.1, as the difference of total energies with and without a core hole, corrected on a surface for the hole's periodic images. Each functional takes the same structure, which r²SCAN+rVV10 in our DFT code relaxed, mostly from a learned potential's proposal. Each element's binding energies are tied to one measured line, so the functionals' agreement on their size shows little, and it's their changes between members that test them. The runs have a frozen core, and on our test molecules r²SCAN's 2p shifts of Al, Si, P and S were on average 6 to 7% larger than all-electron PySCF's, by up to 0.6 eV, and some metals' were off by as large a share or more. A small shift whose initial- and final-state parts nearly cancel can be off by a larger one. A member with unlike atoms of an element gives the sort that its note names. Unless the quantity names an element, that atom can be of another element from one member to the next, as the one that binds comes first. Outside metals each face has its own zero, its vacuum level, so a change of binding energy between faces includes that of their potentials, and spectra wouldn't show it as it stands. Members can differ in their site and coverage, and their own records have the known errors."], "members": [{"member": "amorphous Al₂O₃ with 7.2 OH per nm²", "note": "1s of C in SiMeCl3, bonded to 3 H and Si; its sort is unchecked against measurements", "r²SCAN": 289.11, "HSE06": 289.15, "PBEsol": 289.12}, {"member": "amorphous HfO₂ with 6.7 OH per nm²", "note": "1s of C in SiMeCl3, bonded to 3 H and Si; its sort is unchecked against measurements", "r²SCAN": 289.05, "HSE06": 289.11, "PBEsol": 289.06}], "agreement": {"margin": 0.1, "all methods": {"on_each_member's_sign": {"agree": 2, "disagree": 0}, "on_each_pair's_order": {"agree": 0, "disagree": 0, "too_close_to_tell": 1}}, "HSE06 against r²SCAN": {"on_each_member's_sign": {"agree": 2, "disagree": 0}, "on_each_pair's_order": {"agree": 0, "disagree": 0, "too_close_to_tell": 1}, "mean_difference": 0.05, "mean_absolute_difference_as_percent_of_the_mean_size": 0.0, "mean_absolute_difference_in_changes_between_members_as_percent_of_their_mean_size": null}, "PBEsol against r²SCAN": {"on_each_member's_sign": {"agree": 2, "disagree": 0}, "on_each_pair's_order": {"agree": 0, "disagree": 0, "too_close_to_tell": 1}, "mean_difference": 0.01, "mean_absolute_difference_as_percent_of_the_mean_size": 0.0, "mean_absolute_difference_in_changes_between_members_as_percent_of_their_mean_size": null}}}, {"quantity": "shift from free SiMeCl3's C bonded to 3 H and Si, in eV", "methods_and_checks": ["Plane-wave PAW DFT in VASP 6.6.1, as the difference of total energies with and without a core hole, corrected on a surface for the hole's periodic images. Each functional takes the same structure, which r²SCAN+rVV10 in our DFT code relaxed, mostly from a learned potential's proposal. Each element's binding energies are tied to one measured line, so the functionals' agreement on their size shows little, and it's their changes between members that test them. The runs have a frozen core, and on our test molecules r²SCAN's 2p shifts of Al, Si, P and S were on average 6 to 7% larger than all-electron PySCF's, by up to 0.6 eV, and some metals' were off by as large a share or more. A small shift whose initial- and final-state parts nearly cancel can be off by a larger one. A member with unlike atoms of an element gives the sort that its note names. Unless the quantity names an element, that atom can be of another element from one member to the next, as the one that binds comes first. Outside metals each face has its own zero, its vacuum level, so a change of binding energy between faces includes that of their potentials, and spectra wouldn't show it as it stands. Members can differ in their site and coverage, and their own records have the known errors."], "members": [{"member": "amorphous Al₂O₃ with 7.2 OH per nm²", "note": "1s of C in SiMeCl3, bonded to 3 H and Si; counted from free SiMeCl3's C bonded to 3 H and Si; its sort is unchecked against measurements", "r²SCAN": -1.78, "HSE06": -1.77, "PBEsol": -1.81}, {"member": "amorphous HfO₂ with 6.7 OH per nm²", "note": "1s of C in SiMeCl3, bonded to 3 H and Si; counted from free SiMeCl3's C bonded to 3 H and Si; its sort is unchecked against measurements", "r²SCAN": -1.85, "HSE06": -1.82, "PBEsol": -1.87}], "agreement": {"margin": 0.1, "all methods": {"on_each_member's_sign": {"agree": 2, "disagree": 0}, "on_each_pair's_order": {"agree": 0, "disagree": 0, "too_close_to_tell": 1}}, "HSE06 against r²SCAN": {"on_each_member's_sign": {"agree": 2, "disagree": 0}, "on_each_pair's_order": {"agree": 0, "disagree": 0, "too_close_to_tell": 1}, "mean_difference": 0.02, "mean_absolute_difference_as_percent_of_the_mean_size": 1.1, "mean_absolute_difference_in_changes_between_members_as_percent_of_their_mean_size": null}, "PBEsol against r²SCAN": {"on_each_member's_sign": {"agree": 2, "disagree": 0}, "on_each_pair's_order": {"agree": 0, "disagree": 0, "too_close_to_tell": 1}, "mean_difference": -0.025, "mean_absolute_difference_as_percent_of_the_mean_size": 1.4, "mean_absolute_difference_in_changes_between_members_as_percent_of_their_mean_size": null}}}, {"quantity": "shift from the substrate's own line, of a surface atom that the species has changed, in eV", "methods_and_checks": ["Plane-wave PAW DFT in VASP 6.6.1, as the difference of total energies with and without a core hole, corrected on a surface for the hole's periodic images. Each functional takes the same structure, which r²SCAN+rVV10 in our DFT code relaxed, mostly from a learned potential's proposal. Each element's binding energies are tied to one measured line, so the functionals' agreement on their size shows little, and it's their changes between members that test them. The runs have a frozen core, and on our test molecules r²SCAN's 2p shifts of Al, Si, P and S were on average 6 to 7% larger than all-electron PySCF's, by up to 0.6 eV, and some metals' were off by as large a share or more. A small shift whose initial- and final-state parts nearly cancel can be off by a larger one. A member with unlike atoms of an element gives the sort that its note names. Unless the quantity names an element, that atom can be of another element from one member to the next, as the one that binds comes first. Outside metals each face has its own zero, its vacuum level, so a change of binding energy between faces includes that of their potentials, and spectra wouldn't show it as it stands. Members can differ in their site and coverage, and their own records have the known errors."], "members": [{"member": "amorphous Al₂O₃ with 7.2 OH per nm²", "note": "1s of surface O bonded to H and Al, and to Si of the species; its sort is unchecked against measurements", "r²SCAN": 2.49, "HSE06": 2.52, "PBEsol": 2.36}, {"member": "amorphous HfO₂ with 6.7 OH per nm²", "note": "4f7/2 of surface Hf bonded to 6 O, and to Cl of the species; its sort is unchecked against measurements", "r²SCAN": 0.72, "HSE06": 0.77, "PBEsol": 0.65}], "agreement": {"margin": 0.1, "all methods": {"on_each_member's_sign": {"agree": 2, "disagree": 0}, "on_each_pair's_order": {"agree": 1, "disagree": 0}}, "HSE06 against r²SCAN": {"on_each_member's_sign": {"agree": 2, "disagree": 0}, "on_each_pair's_order": {"agree": 1, "disagree": 0}, "mean_difference": 0.04, "mean_absolute_difference_as_percent_of_the_mean_size": 2.5, "mean_absolute_difference_in_changes_between_members_as_percent_of_their_mean_size": 1.1}, "PBEsol against r²SCAN": {"on_each_member's_sign": {"agree": 2, "disagree": 0}, "on_each_pair's_order": {"agree": 1, "disagree": 0}, "mean_difference": -0.1, "mean_absolute_difference_as_percent_of_the_mean_size": 6.2, "mean_absolute_difference_in_changes_between_members_as_percent_of_their_mean_size": 3.4}}}]}